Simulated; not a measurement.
{"formula": "CuGaTeSe", "space_group": "Cc", "property": "point defect", "of": {"defect": "Se on Te's site"}, "method": {"name": "r²SCAN+rVV10 supercell at one k-point, searched from several starting structures in PBEsol, corrected for its size, and set against HSE06's band edges", "program": "VASP 6.6.1, with our DFT code for the band edges and the permittivity, and pydefect 0.10.1 for the correction"}, "notes": ["Charges from +2 to −2 were calculated, in a supercell of 48 atoms whose images lie 10.8 Å apart. There, at one mean-value k-point, away from Γ, VASP relaxed 17 defect structures with PBEsol, and then, with r²SCAN+rVV10, the best at each charge that the defect held. A relaxation stops, often at its first step in the second functional, once it is predicted to gain under 4 meV more in the first or 8 meV in the second, and that gain is counted. One that runs out of steps may have up to 50 meV left. The size correction (after Kumagai and Oba) uses a static permittivity of 12.4 to 13.5 by axis.", "An electron that might trap itself beside it wasn't sought. Only the nearest neighbours are listed, so longer bonds may be left out.", "The remaining notes are on the crystal's structure and ground state.", "r²SCAN+rVV10 puts Cu's and Ag's filled d levels too high, so such a compound's gap is typically 0.6 to 1.1 eV too narrow, and can close."], "structure": {"cell": {"a": 8.189, "b": 8.187, "c": 7.026, "beta": 125.01}, "sites": [["Cu", "4a", 0, 0.138, 0], ["Ga", "4a", 0.0242, 0.3854, 0.4995], ["Te", "4a", 0.1337, 0.1195, 0.7503], ["Se", "4a", 0.1417, 0.3725, 0.2492]], "relaxed_in": "r²SCAN+rVV10", "starting_structure": "a calculated one from the Open Quantum Materials Database"}, "values": {"host_band_gap_eV": 1.36, "stable_charges": [0], "transition_levels": [], "formation_energy_with_fermi_level_at_valence_band_top_eV": {"0": 0.07, "-2": 3.6}, "formation_energy_with_fermi_level_in_mid_gap_eV": 0.07, "growth_for_these_energies": {"favours_the_defect": "most", "chemical_potentials_from_elements_at_0_K_eV": {"Se": -0.48, "Te": 0.0}, "in_equilibrium_with": ["the phases into which the crystal would decompose, in its place", "solid CuGaSe₂ from the Materials Project", "solid CuGaTe₂ from the Materials Project"]}}, "ground_state": {"method": "r²SCAN+rVV10", "program": "our DFT code", "energy_above_hull_meV_per_atom": 14, "magnetic_order": "none"}, "notes_on_the_results": {"notes": ["Aligned by the mean electrostatic potential, HSE06's valence-band top lies 0.47 eV below r²SCAN+rVV10's, and its conduction-band bottom 0.23 eV above r²SCAN+rVV10's, whose gap is 0.67 eV with the supercell's settings. These values leave out spin–orbit coupling, which narrows the ground state's gap by 0.08 eV. Unless it is said below, a deep level stays put while those edges move, so its depth changes by that edge's shift.", "The defect is neutral at every Fermi level, with no level in the gap. No negative state was found to be stable in the gap (though the crossing (0/−2) lies only 0.41 eV inside the conduction band).", "At a charge of 0, it has 2 Cu at 2.42 Å and 2 Ga at 2.47 Å, where Te had 2 Cu at 2.55 Å and 2 Ga at 2.62 Å.", "These energies put the crystal 14 meV per atom above its competing phases of other formulas, which is within the functional's error, so it is taken as level with them, which narrows the chemical potentials' range or fixes them."], "on_the_method": {"known_error": "This sort of defect wasn't checked systematically, but donors' levels deeper than 0.1 eV were 0.4 eV from measured ones on average, and anion vacancies' 0.6 eV; formation energies were 0.5 eV off for Schottky and Frenkel pairs, nearly all in halides, and a like calculation of neutral oxygen vacancies was 0.8 eV off."}}, "run_times": {"this_property": ["Our DFT code, r²SCAN single point, 2 runs (8 atoms): 7 s (60 k-points) and 16 s (200 k-points) on 4 vCPUs (AMD EPYC).", "Our DFT code, r²SCAN single point with band energies (8 atoms, 128 k-points, bands at 172 k-points): 19 s on 16 vCPUs (AMD EPYC).", "Our DFT code, r²SCAN single point with band energies (8 atoms, 128 k-points, bands at 5 k-points): 12 s on 4 vCPUs (AMD EPYC).", "Our DFT code, HSE06 single point with band energies (8 atoms, 75 k-points, bands at 2 k-points): 2.0 min on 16 vCPUs (AMD EPYC).", "Our DFT code, r²SCAN single point with band energies (8 atoms, 100 k-points, bands at 4 k-points): 14 s on 4 vCPUs (AMD EPYC).", "Our DFT code, r²SCAN DFPT Γ-point phonons, permittivity and Born charges with their ground state (8 atoms, 200 k-points, further k-points of its own for the field's response): 4.8 min on 16 vCPUs (AMD EPYC).", "pydefect, finite-size charge corrections, 14 runs: 2 to 3 s each on 4 vCPUs, summing to 34 s.", "Its runs, timed or not, include those on the perfect crystal, and any on an element, but not those behind its hull of competing phases."]}}